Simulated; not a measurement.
{"formula": "V2GaGe2", "space_group": "Cmce", "property": "Bader charges", "method": {"name": "r²SCAN, with Bader's analysis of the density", "program": "our DFT code", "known_error": "In our tests on over 100 crystals, our DFT code's and VASP's mean charges of an element differed by 0.01 e in the median, and by about 0.3 e at most, in perchlorates, where our DFT code's match a calculation with all the electrons."}, "notes": ["Sites are numbered by element in the order of the structure's list, and are given only where an element's atoms differ by 0.05 e or more.", "A Bader charge is not an oxidation state: in a salt it's usually smaller, and in an alloy it also counts how the atoms share the space.", "Our own script averages the atoms' charges, and gives any maximum of the density on a bond between two like atoms of a non-metal or metalloid to those atoms.", "Electrons between the atoms, as in an electride, count as an atom's unless the density has a maximum there."], "caution": "The crystal's structure or ground state is in some doubt; see the notes after the results.", "structure": {"cell": {"a": 5.235, "b": 18.262, "c": 6.274}, "sites": [["V", "8e", 0.25, 0.1673, 0.25], ["V", "8f", 0, 0.0827, 0.5579], ["Ga", "8e", 0.25, 0.022, 0.25], ["Ge", "8f", 0, 0.118, 0.9341], ["Ge", "8f", 0, 0.2231, 0.5743]], "relaxed_in": "r²SCAN", "starting_structure": "a calculated one from the Open Quantum Materials Database"}, "values": {"mean_charges_e": {"V": 0.77, "Ga": -0.35, "Ge": -0.59}, "charges_of_unlike_sites_e": {"V1": 0.74, "V2": 0.8, "Ge1": -0.63, "Ge2": -0.55}, "mean_basin_volumes_Å3": {"V": 10.9, "Ga": 16.0, "Ge": 18.5}}, "ground_state": {"method": "r²SCAN", "program": "our DFT code", "energy_above_hull_meV_per_atom": 65, "magnetic_order": "antiferromagnetic"}, "notes_on_the_results": {"notes": ["The remaining notes are on the crystal's structure and ground state.", "Only some starts reach its moments, and DFT often gives such a metal moments that the real one lacks, so this one's may not be real."]}, "run_times": {"this_property": ["Our DFT code, r²SCAN single point with Bader charges (40 atoms, 144 k-points, spin-polarised): 4.2 min on 16 vCPUs (AMD EPYC)."]}}